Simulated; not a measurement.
{"formula": "MnSO4", "space_group": "P-1", "property": "relaxed structure and formation energy", "method": {"name": "r²SCAN+U (U = 1.7 eV on Mn)", "program": "dft", "known_error": "On oxides and halides with a U in our tests, it missed measured formation enthalpies by 0.03 eV per atom and volumes by 1% on average. Its competing phases and elements may have used any of our builds. Put on one zero, their energies agreed within 0.13 meV per atom in nine of ten, but about one magnetic run in fifty ended in another state."}, "notes": ["The hull is built from a list of measured and predicted phases of these elements, in the same method. Most of those were relaxed by a learned potential and then loosely by DFT, which in a few left the potential's cell as it was.", "The energies of the metals with a U, and of O₂, F₂ and Cl₂, each have a shift that is fitted to measured formation enthalpies.", "A label such as Mn1 counts that element's sites, in the structure's order.", "The formation energy is relative to Mn's fitted energy, orthorhombic S₈ and O₂'s fitted energy.", "In our tests on oxides of divalent Mn or Ni, the gap in r²SCAN with a U was mostly too narrow, by up to 1.8 eV.", "r²SCAN+U can choose the wrong magnetic order, or give one to a crystal that really has none."], "caution": "Some of these results are doubtful; see the notes after them.", "values": {"formation_energy_eV_per_atom": -1.762, "energy_above_hull_meV_per_atom": 85, "band_gap_eV": 3.4, "gap_is_direct": false, "least_direct_gap_eV": 3.81, "density_g_per_cm3": 3.17, "volume_Å3_per_atom": 13.2, "magnetic_order": "ferrimagnetic", "kind_of_order_is_decided_in_this_method": true, "net_moment_μB_per_formula_unit": 0.0, "dimensions_of_bonding": 3, "is_polar": false, "nearest_neighbours_Å": {"S–O": 1.46, "Mn–O": 2.0}, "neighbours": {"Mn1": "6 O (2 at 2.14, 2 at 2.15 and 2 at 2.40 Å) [MnO₆ octahedron, uneven bonds, angles 84 to 96°]", "Mn2": "4 O (2 at 2.00 and 2 at 2.23 Å) [MnO₄ square, uneven bonds, angles 85 to 95°]", "S": "4 O at 1.46 to 1.51 Å", "O1, O2 and O3": "1 S at 1.46 to 1.49 Å and 1 Mn at 2.00 to 2.15 Å (S–O–Mn 127 to 133°)", "O4": "1 S at 1.51 Å and 2 Mn at 2.23 and 2.40 Å"}, "lowest_mixture_of_other_formulas": [{"formula": "MnS2O7", "space_group": "C2", "share_of_atoms": 0.714, "formation_energy_eV_per_atom": -1.643, "structure_is_from": "our own calculations"}, {"formula": "Mn3O4", "space_group": "I4_1/amd", "share_of_atoms": 0.167, "formation_energy_eV_per_atom": -2.061}, {"formula": "MnSO3", "space_group": "R-3", "share_of_atoms": 0.119, "formation_energy_eV_per_atom": -1.684}], "energy_above_that_mixture_meV_per_atom": -45}, "measured": ["Measured on MnSO4 (α, Cmcm): density 3.47 g/cm³ (X-ray density, from lattice constants).", "Measured on MnSO4 (α, Cmcm): density 3.46 g/cm³ (X-ray density, from lattice constants).", "Measured on MnSO4 (Cmcm): formation enthalpy -1064 kJ/mol (298 K).", "Measured on MnSO4 (Cmcm): formation enthalpy -1065.3 kJ/mol (298 K).", "Measured on MnSO4 (Cmcm): formation enthalpy -254.6 kcal/mol (298 K, evaluated from literature data).", "Measured on MnSO4 (Cmcm): volume 12.09 Å³/atom (diffraction)."], "structure": {"cell": {"a": 4.895, "b": 4.969, "c": 7.617, "alpha": 86.51, "beta": 67.44, "gamma": 68.42}, "sites": [["Mn", "1a", 0, 0, 0], ["Mn", "1h", 0.5, 0.5, 0.5], ["S", "2i", 0.1976, 0.3997, 0.2151], ["O", "2i", -0.0245, 0.3084, 0.3798], ["O", "2i", -0.07, 0.2819, 0.7838], ["O", "2i", 0.2481, 0.256, 0.0372], ["O", "2i", 0.508, 0.3049, 0.2418]], "relaxed_in": "r²SCAN+U (U = 1.7 eV on Mn)", "before_relaxation": {"source": "a calculated one from the Open Quantum Materials Database", "space_group": "P-1", "cell": {"a": 4.574, "b": 4.762, "c": 8.037, "alpha": 79.02, "beta": 73.64, "gamma": 61.72}, "sites": [["Mn", "1a", 0, 0, 0], ["Mn", "1h", 0.5, 0.5, 0.5], ["S", "2i", 0.1694, 0.3801, 0.2499], ["O", "2i", 0.0372, 0.2445, 0.419], ["O", "2i", 0.0892, 0.2844, 0.7767], ["O", "2i", 0.2451, 0.1884, 0.1063], ["O", "2i", 0.4935, 0.38, 0.2563]]}}, "notes_on_the_results": {"notes": ["DFT reaches this structure both by itself and after a learned potential has taken the relaxation's first steps. No distortion of lower symmetry was looked for, except any that an order of spins or orbitals brings, so the crystal may be unstable against one.", "The crystal's relaxation moved far from the starting structure.", "Through its 6 O, Mn1 shares corners with 2 Mn (Mn–O–Mn 121°) and 6 S. Through its 4 O, Mn2 shares corners with 2 Mn (Mn–O–Mn 121°) and 4 S. Through its 4 O, S shares corners with 5 Mn.", "The crystal lies 85 meV per atom above another structure of this formula, a measured one (COD 1538523) in space group Cmcm. That structure has a formation energy of −1.848 eV per atom and 12.2 Å³ per atom, and is listed with 12 atoms in its primitive cell. On its own mesh of k-points, that structure's gap is 4.8 eV in r²SCAN+U (a full calculation may find another magnetic order, and a gap that differs by about 1 eV).", "In rougher runs, whose k-points may differ, another magnetic order lies only 0.2 meV per Mn below the one that is given, and has a gap in r²SCAN+U that is about 0.3 eV wider.", "Occupations of the d shells' natural orbitals, out of 1 for each spin, with U = 1.7 eV on Mn: Mn1, majority 1.00 × 3, 0.99 × 2 and minority 0.08, 0.06, 0.03, 0.02, 0.01; Mn2, majority 1.00 × 3, 0.99, 0.96 and minority 0.11, 0.04, 0.03, 0.02, 0.01.", "The band gap is indirect, from the zone-boundary point k = (0.5, 0.5, 0.5) to Γ. Both edges of the gap belong to the spin of the positive moments. The least direct gap within one spin lies at Γ. Here k is in the reciprocal axes of the conventional cell."]}, "run_times": {"relaxation_and_ground_state": ["The learned potential PET-OMat, first guess at the structure, which DFT may not use (12 atoms): 12 s on 4 vCPUs (Intel Xeon).", "r²SCAN+U single point, 7 runs (12 atoms, spin-polarised): from 10 s (40 k-points, light settings) to 15 s (75 k-points) on 4 vCPUs (Intel Xeon), summing to 83 s.", "r²SCAN+U single point, 21 runs (spin-polarised): from 6 s (24 atoms, 20 k-points, light settings) to 33 s (24 atoms, 128 k-points) on 16 vCPUs, summing to 4.3 min.", "r²SCAN+U relaxation, 3 runs (12 atoms, spin-polarised): from 7 s (48 k-points, 2 steps) to 34 s (48 k-points, 9 steps) on 16 vCPUs (Intel Xeon), summing to 52 s.", "r²SCAN+U single point with band energies, 3 runs (12 atoms, 256 k-points, spin-polarised): from 20 s (bands at 15 k-points) to 40 s (bands at 229 k-points) on 16 vCPUs (Intel Xeon), summing to 90 s.", "Together these used 1.9 vCPU-hours."]}}